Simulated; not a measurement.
{"formula": "Ba8GaGe2", "space_group": "C2/m", "property": "magnetic moments under pressure", "method": {"name": "r²SCAN, from cells of slightly less and more volume with the shape and atoms relaxed, at 0 K", "program": "dft", "known_error": "In our tests of r²SCAN on three strongly magnetic metals, the net moment's fall with pressure was within 12% of the measured one in two of them, but three times too small in YFe₂, and in 29 crystals whose d ln m/d ln V was 1 or more, another meta-GGA found no magnetic order in half, and typically differed by a factor of two in the rest."}, "caution": "The crystal's structure or ground state is in some doubt; see the notes after the results.", "structure": {"cell": {"a": 21.204, "b": 5.736, "c": 7.958, "beta": 102.42}, "sites": [["Ba", "4i", 0.0916, 0, 0.4346], ["Ba", "4i", 0.1657, 0, 0.9545], ["Ba", "4i", 0.291, 0, 0.6766], ["Ba", "4i", 0.46, 0, 0.1948], ["Ga", "2a", 0, 0, 0], ["Ge", "4i", 0.3033, 0, 0.2732]], "relaxed_in": "r²SCAN", "starting_structure": "a calculated one from the Alexandria database"}, "values": {"log_moment_slope_with_log_volume": 0.35, "hydrostatic_bulk_modulus_GPa": 16.3}, "ground_state": {"method": "r²SCAN", "program": "dft", "energy_above_hull_meV_per_atom": 50, "magnetic_order": "antiferromagnetic"}, "notes_on_the_results": {"notes": ["With 2% less and more volume (steps of 0.02 in ln V), and the shape and atoms relaxed, in the same magnetic order, the pressure changes by +0.34 and −0.31 GPa, which is a bulk modulus of 16.3 GPa. Each 1% of volume changes a by 0.36%, b by 0.25% and c by 0.34%, and the angles too.", "The integral of the spin density's size, which is 0.30 μB per atom, changes by −0.73% when squeezed and by +0.65% when stretched, so d ln m/d ln V is 0.35.", "The remaining notes are on the crystal's structure and ground state.", "DFT often gives a metal weak moments that the real one lacks, so this one's may not be real."]}, "run_times": {"this_property": ["r²SCAN relaxation in a fixed cell, 7 runs (22 atoms, 100 k-points, spin-polarised): from 1.8 min (3 steps) to 4.4 min (4 steps) on 16 vCPUs (Intel Xeon), summing to 21 min."]}}